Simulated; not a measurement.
{"film": "amorphous In–Ta oxide (In:Ta = 5:1)", "defect": "one H in an oxygen vacancy", "method": "Plane-wave PAW DFT in our DFT code, at the one k-point (¼, ¼, ¼) and at the film's own fixed lattice. r²SCAN found the structures, with the middle of a smooth cutoff at 330 eV in the searches and then at 540 eV. HSE06, DD-PBE0 and HISS are single points at those structures, at 510 eV. DD-PBE0 has 1/ε∞ = 0.243 of exact exchange, by the film's calculated ε∞, and HISS is a double range-separated hybrid. An even number of electrons was relaxed without spin, and then tested for a lower magnetic state in r²SCAN, but in the hybrids' single points only at saddles with a narrow gap, and where Ta has about a fifth or more of r²SCAN's highest filled level. \"HSE06, relaxed\" is no single point, but has each structure converged again in HSE06. At each charge DFT relaxed starting structures about the site, and for a full shell that stayed there a learned potential proposed more. The lowest form at the site was taken, which needn't be the lowest in the cell. Where hops were searched, it then settled, step by step, into any lower minimum that it reaches with its electrons kept, either over less than 0.2 eV or, if that minimum is no hop away, by a way no higher than its lowest hop. Values are for the settled form unless they say otherwise. No search was made for single electrons on one or two Ta ions, which r²SCAN may not hold. Only forms with the H on metal were searched, and a hydroxyl beside trapped electrons may lie lower, as one did by 1.1 eV in r²SCAN in a cell of amorphous SnO₂. Further electrons count as the defect's if a metal within 4.2 Å of the H has a good share of them, so their trap may be a new bond beside it. Some starts at −1 moved metals, an O or the H by 1 to 3 Å to make room for one, and how fast such a form arises is unknown. The learned potential followed up only the first round of those starts, and only where that gave a new or lower form. A formation energy has the Fermi level at the conduction edge, counts O from ½O₂ and H from ½H₂ at rest, and has Kumagai and Oba's correction for a charge's images. A level (q/q′) is the Fermi level at which those charges tie. Levels are counted from the same method's conduction edge in the perfect cell, with its atoms at rest, so a negative one is in the gap and a positive one in the band. A hop moves an O or H by over 1.5 Å to another site, or changes what an H is bonded to. It keeps any trapped electrons at every minimum and saddle on its way, and in r²SCAN has a barrier back of at least 0.15 eV. Its barrier is r²SCAN's highest saddle over the start, with no zero-point energy or correction for images. Where it has several, those within 0.1 eV of that one were tested too, and some lower ones, as where its prefactor is large. Its rate adds the waiting time over any of them that lengthens the wait by a quarter or more in some method. An untested one may still be the slowest. A rate is along that one way, and counts no time in any minimum but the start. A hop's end may fall further. A single hop may be undone, so these aren't the activation energies of diffusion. Rates are from harmonic transition-state theory with quantum modes and no thermal expansion, times Skodje and Truhlar's tunnelling factor for a parabolic barrier. A prefactor is one saddle's rate divided by exp(−barrier/kT), so it includes the zero-point energy, which the barrier leaves out. Every method's rate has r²SCAN's prefactor, in which any other mode within 15 cm⁻¹ of zero counts as 15. A site that has no such form, as one that traps nothing, has no value. A hop is a site's lowest of its sort in r²SCAN, even where the defect would sooner ionise. A site has no value where none of that sort was converged, and may have none where its search suggests a lower one, so those that have one needn't be typical. Nor has it one in a method in which the hop is shallow, with a filled level at its start or a counted saddle over the conduction edge or within 0.3 eV of it. Two sites of a cell that give the same values, as where they lead to one form, count once. Each quantity is over the sites that have it in all the methods shown, and a method that lacks over a fifth of its sites isn't shown. Sites are grouped by the metals about the vacant site, the hydroxyl's O or the hydride, and for a level about the O that was taken out.", "film's_making": "The film is modelled by 6 cubic and periodic cells of 160 atoms, with no surface and no hydrogen of their own. They're fully oxidised (In at +3, Ta at +5), so no cation dopes them, and they have no carriers. A learned potential cooled each from a melt, at 30 K/ps from 1,900 to 700 K, at no pressure. Its cations began mixed at random, and cells so small can't show whether they would separate. r²SCAN relaxed the cells to zero pressure, though a cube keeps a shear stress, mostly of 1 to 2 GPa, and aged them: it put a vacancy (neutral, and +2) or a proton at each O, or a hydride beside each metal atom, relaxed, undid that and relaxed again, and kept forms that were over 0.04 eV lower with no O–O or metal–metal bond. A wider search can still find lower ones. A sputtered or ALD film isn't made so, and its structure may differ.", "known_errors": {"levels": "A random sample of defects was repeated, across some tens of amorphous oxides of In or Sn with various other cations. At the same structures, 34 r²SCAN levels differed in VASP by 0.03 eV, and 70 formation energies by 0.05 (root mean squares; 2 and 4% of the gap). From each method's conduction edge, 136 levels lay on average 0.53 eV higher in r²SCAN than in the RPA with G₀W₀'s edge, and 0.38 higher in HSE06 (20 and 14% of G₀W₀'s gap). DD-PBE0's and HISS's differed from the RPA's by 2 and 4% of it (root mean squares), though their gaps are 19 and 23% wider. None of those was a one-electron level, or that of a hydroxyl's own search. The following tests are of the same methods in amorphous In–Ga–Zn oxides, and not in this film. At 34 sites r²SCAN's search was repeated with twice the effort and another seed. Of their 60 forms, 49 kept their energy within 0.05 eV. Seven came out lower, by up to 0.4 eV (about 30% of r²SCAN's gap), and four higher, by up to 0.75. Forms in five compositions were relaxed again in cells eight times as large, in r²SCAN at the lower cutoff and with no new search. Some bare vacancies then gave their electrons to the band, and fell by 0.4 to 1.5 eV (30% of r²SCAN's gap or more), so the small cell can hold forms that a film wouldn't. They were all three neutral ones whose filled level lay within 0.3 eV of the conduction edge, three of 13 from there to 0.7, and seven of nine at +1 within 0.6, but none of 13 deeper forms. With electrons kept at the defect, 39 levels moved by 0.05 eV (root mean square; 4% of that gap), and 81 formation energies by 0.06, but 20 others, in which more than five atoms move over 0.5 Å, by 0.18 (15%). Those tests were made before starts that rearrange the film were added at −1. With about twice the starts, that form's energy then stayed within 0.05 eV at 11 of 16 sites, fell at two, by up to 0.7 eV (about half of r²SCAN's gap), and rose at three, by up to 0.5. In cells eight times as large, 20 forms with two electrons trapped beside one H were relaxed again too. Five of the nine whose filled level lay over r²SCAN's conduction edge or within 0.3 eV of it gave them to the band, but none of 11 deeper ones. With their electrons kept, their levels moved by 0.05 eV (root mean square; 3% of r²SCAN's gap).", "hops": "A random sample of defects was repeated, across some tens of amorphous oxides of In or Sn with various other cations. At the same structures, 55 r²SCAN barriers differed in VASP by 0.04 eV (root mean square; 5% of their mean). Against the RPA at the same structures, 227 barriers differed by 14% of their mean in r²SCAN, 8% in HSE06, 7% in DD-PBE0 and 18% in HISS (root mean squares). On average r²SCAN's were 7% lower, and HISS's 7% higher. The following tests are of the same methods in amorphous In–Ga–Zn oxides, and not in this film. At 34 sites r²SCAN's search was repeated with twice the effort and another seed. Of their 50 lowest barriers, 37 stayed within 0.05 eV. The rest moved by a median of 24%, and three several-fold, mostly as the defect began in another form. At the full cutoff and with opposite finite differences, 12 hops' r²SCAN prefactors moved by 0.08 of a decade (root mean square; 20%), but the harmonic approximation itself wasn't tested. Converged again in cells eight times as large, in r²SCAN at the lower cutoff, 61 barriers moved by 0.10 eV (root mean square; 12% of their mean), and most where the defect rearranges the film widely. Nine more had saddles whose filled level lay over r²SCAN's conduction edge or within 0.3 eV of it, and at least four of those ionised. Even with their electrons kept at the defect, the nine fell by 25% on average (17% in HSE06 at those structures), and two by over 75%."}, "lab_check": {"levels": "Nothing that this method gives for defects in this film has been checked against measurements. Against six measured amorphous oxides with Sn or Mg, HSE06's gaps were on average 31% too narrow, and HISS's and DD-PBE0's 12 and 15% off (root mean squares). What follows is of the same method in oxides of In, Ga and Zn alone. We found no measured thermodynamic level or formation energy of this defect in an amorphous film, so those and their trends with composition are unchecked. In crystalline ZnO, r²SCAN makes H on an O site a shallow donor, as is observed. Five of hydrogen's harmonic wavenumbers in crystalline ZnO and In₂O₃ were 5.3% from measured ones in r²SCAN (root mean square, with the stretches' anharmonicity taken out), which just misses our bar of 5%. This defect's two were 8% low and 5% high. HSE06's gap of amorphous InGaZnO₄ is 21% under measured ones, and DD-PBE0's and HISS's are 8 to 9% over.", "hops": "Nothing that this method gives for defects in this film has been checked against measurements. Against six measured amorphous oxides with Sn or Mg, HSE06's gaps were on average 31% too narrow, and HISS's and DD-PBE0's 12 and 15% off (root mean squares). What follows is of the same method in oxides of In, Ga and Zn alone. We found no measured barrier or rate that is known to be this defect's, so these values are unchecked. Models of films' anneals and transistors' drift that were built on like calculations have missed their tests against measurements."}, "density_g/cm³": 7.25, "sites": "6 in 6 cells, each chosen at random, apart from its cell's others", "of_which_are_in_a_lower_form_of_their_cell,_to_which_the_defect_led,_and_needn't_be_typical": 1, "the level (+1/−1) from the conduction edge, in eV": {"sites": 6}, "the level (+1/−1) from the conduction edge once each charge has made the most downhill of its lowest few hops, if any, in eV": {"sites": 6}, "the trapped electrons' Kohn–Sham level, where it's the highest filled one, at charge −1, from the conduction edge, in eV": {"sites": 6, "note": "It leaves out any site whose level is buried in the valence band in one of these methods, and so may be too shallow."}, "the barrier of the lowest hop found at charge +1 (H moves among the metals), in eV": {"sites": 5, "note": "In r²SCAN the defect would probably ionise first at 1 of them."}, "log10 of the rate per second of the lowest hop found at charge +1 (H moves among the metals), at 100 °C": {"sites": 5}, "log10 of the rate per second of the lowest hop found at charge +1 (H moves among the metals), at 250 °C": {"sites": 5}, "log10 of the rate per second of the lowest hop found at charge +1 (H moves among the metals), at 400 °C": {"sites": 5}, "the barrier of the lowest hop found at charge +1 (from H on metal to a hydroxyl), in eV": {"sites": 6, "note": "In r²SCAN the defect would probably ionise first at 1 of them."}, "log10 of the rate per second of the lowest hop found at charge +1 (from H on metal to a hydroxyl), at 100 °C": {"sites": 6}, "log10 of the rate per second of the lowest hop found at charge +1 (from H on metal to a hydroxyl), at 250 °C": {"sites": 6}, "log10 of the rate per second of the lowest hop found at charge +1 (from H on metal to a hydroxyl), at 400 °C": {"sites": 6}}